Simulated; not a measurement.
{"fragment": "BN", "formula": "BN", "face": "γ-TiAl(110)", "about": "Part of a survey of atoms and small clusters of C, B, Si and P, some with N or O, which a precursor or co-reactant might leave in the thermal atomic layer deposition of TiAl on itself. The slab was cut from the crystal at rev-vdW-DF2's lattice (a = 2.808, c = 4.064 Å), and is 8.4 Å thick, with its lowest 57% of atoms held and Al outermost. Its indices are those of the usual four-atom cell, whose a is √2 times that one. In rev-vdW-DF2 it had the lowest surface energy, by only 1 to 3%, of 8 endings of 5 low-index faces that aren't polar, each in its smallest cell, at chemical potentials midway between those of the film's equilibria with its two neighbouring solids. In rev-vdW-DF2's tests of this slab with Cl, CO and an adatom, a finer k-mesh than the energies' moved an energy of adsorption by up to 0.02 eV (1.3%), a wider cell (where the site was the same) by 0.02 eV (1.4%), and more held layers by 0.09 eV (6.0%), where the percentages are of those energies' mean size. The film is taken to be this form of the crystal, though it may grow in another, or be amorphous. The clean slab has no moment in rev-vdW-DF2, but r²SCAN+rVV10 has a magnetic state that is 5 meV an atom lower, which isn't used.", "method": "Plane-wave PAW DFT. rev-vdW-DF2 made the structures and vibrations, from starts that learned potentials proposed, and r²SCAN+rVV10, optB88-vdW and RPBE are single points on those structures. optB88-vdW is close kin to rev-vdW-DF2, so their agreement shows little, and RPBE has no dispersion, so it binds large fragments too weakly. A star marks what is adsorbed. Each fragment is alone in its cell on a clean face, where a film that grows is crowded and rough. Energies are electronic, with no zero-point energy unless they say so. The slab is Al48Ti36, with its lowest 48 atoms held, in a cell of 1.37 nm² by 22.5 Å, with a dipole correction. Its k-mesh is 2×2 shifted for structures and 3×3 for energies, which are extrapolated from a Gaussian smearing of 0.2 eV. Each energy had a search for lower electronic states. rev-vdW-DF2's also tested for a magnet, and the other methods have spin only where it found one. Free molecules and solids were relaxed in rev-vdW-DF2 too, in cells and meshes of their own, and each method has one cutoff for them and the slab. Atoms count as bonded within 1.22 times the sum of their covalent radii plus 0.1 Å, and hollows of different stacking aren't told apart. Wavenumbers are with the slab held still, so by the reduced mass the stretch of a bond to one of its atoms is too low, by up to about half where that atom is much the lighter.", "search": "The learned potential PET-MAD relaxed 40 starts, which were made by docking it at random sites. It then tried 16 changes to the lowest. Another learned potential relaxed 48 more starts. DFT relaxed 3 of the proposed structures.", "known_errors": ["Against 9 binding energies of H, O and small molecules on Ru, Rh and Ir, derived from measurements, the mean absolute error was 0.33 eV (29% of the mean size) in rev-vdW-DF2, 0.49 (43%) in r²SCAN+rVV10, 0.33 (29%) in optB88-vdW and 0.29 (25%) in RPBE. In rev-vdW-DF2, all of them were too strong. RPBE's error is mostly that of NH₃ and two alkanes, which it binds too weakly or not at all. In rev-vdW-DF2, 7 differences between them of over 0.2 eV (0.61 on average) were 25% off, and 100% had the right sign. So rev-vdW-DF2 missed our pass mark (0.2 eV and 25%, with differences under 50% off and 85% right in sign). Trends between faces are barely tested. No measured case had a halogen, a precursor or a large ligand, or was on Mo or a compound.", "No measured case had B, Si, P, a bare cluster or a C–C scission, and the error in an energy of formation grows with each atom.", "A random 75 early fragments were searched again, about three times as hard and from another seed. In rev-vdW-DF2 that found a state over 0.1 eV lower (3% of a mean formation energy) in 6 of them, by at most 0.8 eV. The larger ones among them had had about 50 to 65 starts on PET-MAD, where later ones have 112."], "formation_energy_eV": {"reaction": "BH3(g) + NH3(g) → BN* + 3 H2(g)", "rev-vdW-DF2": -1.5, "r²SCAN+rVV10": -1.41, "optB88-vdW": -1.51, "RPBE": -0.83, "range": "0.68 eV, 52% of their mean size (0.10 eV without RPBE)", "signs": "agree"}, "in_rev-vdW-DF2": {"bonded": "B to 2 Al and 2 Ti; N to 2 Al and 1 Ti", "bonds_to_the_slab_Å": {"B1–Al(s)": [2.17, 2.3], "B1–Ti(s)": [2.23, 2.26], "N2–Al(s)": [1.89, 1.96], "N2–Ti(s)": [2.32]}, "own_bonds_Å": {"B1–N2": 1.4}, "bader_charge_e": -2.58, "bader_charges_e": {"B1": -0.28, "N2": -2.3}, "work_function_eV": {"clean": 4.29, "with_it": 4.29}, "d_band_centre_of_the_bonded_atoms_when_clean_eV": 1.13, "largest_move_of_a_slab_atom_Å": 0.3, "wavenumbers_cm-1": "275 373 417 458 498 1160", "poses_and_their_eV_above_it_on_the_structures_mesh": [["B to 2 Al and 2 Ti; N to 2 Al and 1 Ti", 0.0], ["B to 1 Al and 2 Ti; N to 1 Al and 2 Ti", 0.06], ["B to 2 Al and 2 Ti; N to 2 Al and 2 Ti", 0.19]], "structure_Å": "B1 0.00 0.00 0.44; N2 -0.86 -1.07 0.68; Ti(s) 0.22 -1.31 -1.35; Ti(s) 0.26 1.53 -1.21; Al(s) -2.12 0.29 0.05; Al(s) 2.27 0.12 0.08; Al(s) -1.79 -2.61 0.08"}, "run_times": ["a search for a fragment's poses with the learned potential PET-MAD (86 atoms): 289 s on 16 vCPUs (Intel Xeon).", "relaxations with a learned potential, and not DFT (86 atoms): 7 s on one shared H100.", "rev-vdW-DF2 relaxation of a slab, 4 runs (84 to 86 atoms): 24 to 188 s each on 16 vCPUs (AMD EPYC, Intel Xeon).", "rev-vdW-DF2 single point on a slab, with a search for lower electronic states, 4 runs (84 to 86 atoms): 16 to 857 s each on 16 vCPUs (AMD EPYC, Intel Xeon).", "r²SCAN+rVV10 single point on a slab, with a search for lower electronic states, 2 runs (84 to 86 atoms): 80 to 317 s each on 16 vCPUs (AMD EPYC, Intel Xeon).", "optB88-vdW single point on a slab, with a search for lower electronic states, 2 runs (84 to 86 atoms): 35 to 75 s each on 16 vCPUs (AMD EPYC).", "RPBE single point on a slab, with a search for lower electronic states, 2 runs (84 to 86 atoms): 23 to 125 s each on 16 vCPUs (AMD EPYC, Intel Xeon).", "rev-vdW-DF2 force constants of an adsorbate by finite differences in the DFT code (86 atoms): 245 s on 16 vCPUs (Intel Xeon)."]}